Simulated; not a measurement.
{"formula": "Sc4TiTa3N8", "space_group": "R-3m", "property": "Bader charges", "method": {"name": "r²SCAN, with Bader's analysis of the density", "program": "our DFT code", "known_error": "In our tests on over 100 crystals, our DFT code's and VASP's mean charges of an element differed by 0.01 e in the median, and by about 0.3 e at most, in perchlorates, where our DFT code's match a calculation with all the electrons."}, "notes": ["A Bader charge is not an oxidation state: in a salt it's usually smaller, and in an alloy it also counts how the atoms share the space.", "Our own script averages the atoms' charges, and gives any maximum of the density on a bond between two like atoms of a non-metal or metalloid to those atoms.", "Electrons between the atoms, as in an electride, count as an atom's unless the density has a maximum there.", "The values leave out spin–orbit coupling."], "structure": {"cell": {"a": 6.208, "c": 15.395}, "sites": [["Sc", "3a", 0, 0, 0], ["Sc", "9e", 0.5, 0, 0], ["Ti", "3b", 0, 0, 0.5], ["Ta", "9d", 0.5, 0, 0.5], ["N", "6c", 0, 0, 0.248], ["N", "18h", 0.1662, 0.8338, 0.5803]], "relaxed_in": "r²SCAN", "starting_structure": "a calculated one from the Alexandria database"}, "values": {"mean_charges_e": {"Sc": 1.77, "Ti": 1.79, "Ta": 2.11, "N": -1.9}, "mean_basin_volumes_Å3": {"Sc": 8.6, "Ti": 8.2, "Ta": 10.9, "N": 12.0}}, "ground_state": {"method": "r²SCAN", "program": "our DFT code", "energy_above_hull_meV_per_atom": 102, "magnetic_order": "none"}, "run_times": {"this_property": ["Our DFT code, r²SCAN single point with Bader charges (16 atoms, 11×11×11 k-mesh): 16 s on 16 vCPUs (AMD EPYC)."]}}